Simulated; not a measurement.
{"formula": "Ca2Co2As2N", "space_group": "C2/m", "property": "orbital make-up of the electronic states", "method": {"name": "r²SCAN, with Löwdin's projections of the states", "program": "our DFT code", "known_error": "In our tests on 61 crystals, our DFT code and VASP agreed within 0.05 eV on a centre and 1 point on a share nine times in ten, but another choice of orbitals often changes a share by 10 to 60% of itself, and typically moves a centre by 0.1 eV, or by 0.3 for an early metal's d and 0.7 for a metal's p."}, "notes": ["Our DFT code projects the states on free atoms' orbitals, made orthogonal by Löwdin's method, and our own script averages over energy, so counts and shares are approximate.", "A shell's centre is the mean energy of the middle 80% of its filled states, over all its element's atoms, and its marks are the means around their 10% and 90% points. Its count includes its share of the bonds, so a formally empty shell has one too.", "What a shell has below the lowest energy that is counted, as in the 2s bands of N, O and F, is left out, so its count can be short.", "Energies are from the Fermi level, and states are counted down to −12 eV, or −17 for As 4s. A shell may have gaps between its marks, so its centre is a mean and needn't be a level. Weight in a distant band can pull a mark far out, and the centre too.", "Densities of states are of both spins, and are converged to about 5%, except beside narrow peaks and in dips. Those at the Fermi level are averaged over about 0.1 eV, so beside a steep edge they take in its tail.", "The rest of the states lies in shells that aren't named, such as most elements' outer s, or in no orbital, as between the atoms. Most metals' empty p shells aren't projected on, so their neighbours' counts and shares take in part of that weight.", "The empty d shell of Ca is projected on for the shares, and not for the counts.", "The d shell of Ca is wide enough to take in part of the neighbours' states, so its weight at the Fermi level can be too high.", "The remaining notes are on the crystal's structure and ground state.", "A non-collinear magnetic order, of which none was calculated, may be lower.", "r²SCAN can give a metal moments that are too large, or that the real one lacks, and can choose the wrong order."], "caution": "The crystal's structure or ground state is in some doubt; see the notes after the results.", "values": {"filled_shells": {"Co 3d": {"electrons_per_atom": 7.7, "centre_eV": -2.78, "lower_mark_eV": -5.2, "upper_mark_eV": -0.8}, "As 4s": {"electrons_per_atom": 1.7, "centre_eV": -11.62, "lower_mark_eV": -12.3, "upper_mark_eV": -8.1}, "As 4p": {"electrons_per_atom": 4.2, "centre_eV": -3.58, "lower_mark_eV": -5.4, "upper_mark_eV": -1.1}, "N 2p": {"electrons_per_atom": 4.4, "centre_eV": -4.7, "lower_mark_eV": -6.3, "upper_mark_eV": -1.8}}, "states_at_the_fermi_level_per_eV_per_atom": 0.38, "mean_states_per_eV_per_atom_in_ranges_from_the_fermi_level": {"−1.5 to 0 eV": 0.51, "−0.3 to 0 eV": 0.4, "0 to 0.3 eV": 0.44, "0 to 1.5 eV": 0.62}, "shares_at_the_fermi_level_percent": {"Co 3d": 53, "As 4p": 21, "Ca 3d": 11, "N 2p": 8, "As 4s": 1, "the rest": 5}, "states_at_the_fermi_level_per_eV_per_atom_of_its_element": {"Ca 3d": 0.14, "Co 3d": 0.7, "As 4s": 0.018, "As 4p": 0.28, "N 2p": 0.22}}, "structure": {"cell": {"a": 10.981, "b": 3.791, "c": 6.823, "beta": 123.73}, "sites": [["Ca", "4i", 0.4456, 0, 0.7101], ["Co", "4i", 0.1809, 0, 0.0633], ["As", "4i", 0.1789, 0, 0.7166], ["N", "2a", 0, 0, 0]], "relaxed_in": "r²SCAN", "starting_structure": "a calculated one from the Alexandria database"}, "ground_state": {"method": "r²SCAN", "program": "our DFT code", "energy_above_hull_meV_per_atom": 9, "magnetic_order": "antiferromagnetic"}, "notes_on_the_results": {"notes": ["Within 1.5 eV of the Fermi level the density of states, per eV and atom and averaged over about 0.1 eV, is highest (0.91) at +0.40 eV. It stays above half of that from +0.18 to +1.28 eV. Within 1.5 eV of the Fermi level it is lowest (0.24) at the upper end of that range.", "The remaining notes are on the crystal's structure and ground state.", "In its magnetic order, a distortion strains the crystal by up to 0.8% and shifts atoms by up to 0.04 Å, which is averaged out in the structure that is given."]}, "run_times": {"this_property": ["Our DFT code, r²SCAN single point with density of states, 2 runs (14 atoms, 210 k-points, 1,560-point k-mesh for the density of states, spin-polarised): 2.3 min each on 16 vCPUs (AMD EPYC).", "Of these, the runs added for the analysis of the shells (methods run: r²SCAN) used 37 vCPU-minutes.", "Of these, the runs added for the analysis of the Fermi level (methods run: r²SCAN) used 37 vCPU-minutes.", "A calculation may also rest on runs that weren't added for it."]}}